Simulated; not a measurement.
{"material": "amorphous Sr₀.₇Zr₀.₃O₁.₃ on monolayer WS₂", "family": "amorphous insulators on monolayer channels", "design": {"channel": "WS2", "host": "Sr", "guest": "Zr", "share": 0.3, "nitrogen": 0}, "what": "one cell of amorphous Sr₀.₇Zr₀.₃O₁.₃", "formula": "Sr30Zr13O56", "method": "Quenched from the melt with the learned potential PET-MAD, which also gave the vibrations, and relaxed with its cell in r²SCAN (our DFT code). The gap with vibrations is from one snapshot, so its difference from the gap at rest is noisy. A gap is at Γ. It passes over one filled level for every 20 anions, and up to as many empty ones that are spread over fewer than ten atoms. The optical permittivity is from r²SCAN in VASP.", "check_against_measurements": {"summary": "This method failed its check, against 20 barriers for holes by photoemission on MoS₂ and WS₂ of one or more layers. A change of insulator was 1.31 eV off (root mean square), where 0.5 was allowed and predicting no change gives 1.28. The values were 1.0 eV off, and the worst, one each of TiO₂ and ZnO, 2.5 eV. Three changes of channel on silica were 0.95 eV off, against 0.57. Six conduction edges by internal photoemission were from 0.4 eV too low to 1.4 eV too high. These figures are from before hydrogen was tethered to the anions in the melt. The channel's gap, which the barrier for electrons subtracts, is unchecked, as are the density, the permittivity and the bonds.", "properties": {}}, "caveats": ["By our own rule, a cell is partly crystallised if its cations' strongest Bragg peak is over half a perfect crystal's. Glassy ones have 0.15 to 0.4 of it, and some lie between.", "The hybrid's gaps of these glasses can miss those of real films by about 2 eV either way. Silica's is 9.9 eV against a measured 8.9 (Afanas'ev and Stesmans, 2000)."], "quench_ps": 13.8, "partly_crystallised": false, "density_g_cm3": 4.411, "optical_permittivity_zz": 3.35, "gap_ev": {"r2scan": 3.118, "hse06": 4.047, "dielectric_dependent_pbe0": 5.185, "dielectric_dependent_pbe0_with_vibrations": 5.073}, "cations": {"Sr": {"anions_around": 5.867, "median_bond_angstrom": 2.531}, "Zr": {"anions_around": 5.462, "median_bond_angstrom": 2.079}}, "largest_force_left_ev_angstrom": 0.037, "structure_from_learned_potential": {"lattice_angstrom": [[12.148, 0.0, 0.0], [0.0, 12.148, 0.0], [0.0, 0.0, 12.148]], "sites_fractional": [["Sr", 0.6217, 0.227, 0.4843], ["O", 0.1688, 0.0474, 0.088], ["O", 0.9762, 0.5461, 0.8755], ["Zr", 0.7672, 0.2604, 0.9596], ["Sr", 0.5449, 0.5519, 0.7135], ["Sr", 0.193, 0.869, 0.4535], ["Sr", 0.3282, 0.5859, 0.4813], ["Sr", 0.0468, 0.8876, 0.7121], ["O", 0.9458, 0.4821, 0.6165], ["O", 0.7657, 0.1344, 0.5921], ["O", 0.1759, 0.7126, 0.568], ["Sr", 0.8186, 0.6561, 0.6303], ["O", 0.013, 0.2061, 0.4242], ["Zr", 0.3055, 0.7548, 0.6845], ["O", 0.1205, 0.6575, 0.0444], ["Sr", 0.5584, 0.2308, 0.1974], ["Sr", 0.3849, 0.7211, 0.2156], ["O", 0.039, 0.1894, 0.9538], ["Sr", 0.1934, 0.8524, 0.0985], ["Zr", 0.5852, 0.7381, 0.4916], ["O", 0.6308, 0.3429, 0.9687], ["O", 0.3255, 0.5776, 0.701], ["Zr", 0.017, 0.0393, 0.0172], ["O", 0.4041, 0.7756, 0.8177], ["Zr", 0.1029, 0.2105, 0.7919], ["Sr", 0.3029, 0.3669, 0.6922], ["Zr", 0.0231, 0.7034, 0.9159], ["O", 0.8551, 0.3882, 0.009], ["Sr", 0.0396, 0.3977, 0.4419], ["Sr", 0.1192, 0.1318, 0.2688], ["Sr", 0.2834, 0.2038, 0.0318], ["O", 0.9621, 0.0342, 0.1782], ["Zr", 0.9058, 0.4316, 0.767], ["O", 0.286, 0.5529, 0.2828], ["Sr", 0.2763, 0.5793, 0.9125], ["Sr", 0.7365, 0.7456, 0.2399], ["O", 0.0961, 0.3738, 0.7919], ["Sr", 0.8199, 0.3938, 0.2149], ["O", 0.4709, 0.0287, 0.7983], ["O", 0.1522, 0.7119, 0.8092], ["Sr", 0.7737, 0.5715, 0.9727], ["O", 0.7531, 0.7378, 0.4464], ["O", 0.7465, 0.0514, 0.3337], ["O", 0.0137, 0.9548, 0.522], ["O", 0.6361, 0.7109, 0.6515], ["Zr", 0.5061, 0.4595, 0.9938], ["Sr", 0.1217, 0.5595, 0.6698], ["O", 0.6671, 0.845, 0.8996], ["O", 0.8136, 0.9508, 0.7412], ["O", 0.6697, 0.3445, 0.3333], ["Zr", 0.3118, 0.4275, 0.183], ["Zr", 0.8215, 0.1159, 0.736], ["Sr", 0.5854, 0.0144, 0.9843], ["O", 0.5862, 0.5738, 0.9152], ["O", 0.4857, 0.1488, 0.3641], ["Sr", 0.8005, 0.9504, 0.4983], ["Sr", 0.5535, 0.9681, 0.3304], ["O", 0.4464, 0.2544, 0.6169], ["O", 0.2165, 0.4273, 0.5195], ["O", 0.2413, 0.4115, 0.0389], ["O", 0.2525, 0.1625, 0.8373], ["O", 0.4078, 0.5851, 0.0616], ["O", 0.8782, 0.7476, 0.0063], ["O", 0.5293, 0.5737, 0.493], ["O", 0.209, 0.0737, 0.4474], ["O", 0.8702, 0.2714, 0.8065], ["Sr", 0.3276, 0.2461, 0.435], ["O", 0.4691, 0.1616, 0.0272], ["Sr", 0.5077, 0.2222, 0.8293], ["Sr", 0.583, 0.8903, 0.7157], ["O", 0.6806, 0.9322, 0.1522], ["Sr", 0.0994, 0.6235, 0.2395], ["O", 0.2052, 0.7896, 0.2781], ["Sr", 0.513, 0.744, 0.9746], ["O", 0.011, 0.4484, 0.243], ["O", 0.0499, 0.8976, 0.9333], ["O", 0.4735, 0.4031, 0.1639], ["Sr", 0.3173, 0.9537, 0.8854], ["O", 0.8472, 0.0116, 0.9847], ["O", 0.7647, 0.5039, 0.7646], ["Sr", 0.348, 0.0772, 0.6443], ["O", 0.3843, 0.8623, 0.0638], ["O", 0.75, 0.1903, 0.1132], ["O", 0.9117, 0.7582, 0.7878], ["O", 0.42, 0.4118, 0.8662], ["Zr", 0.8243, 0.8662, 0.8957], ["O", 0.7216, 0.5656, 0.1726], ["O", 0.2435, 0.9146, 0.6927], ["Sr", 0.0473, 0.4115, 0.0216], ["O", 0.6975, 0.1453, 0.8509], ["O", 0.601, 0.9098, 0.5122], ["Sr", 0.5819, 0.5121, 0.3086], ["O", 0.1759, 0.2044, 0.6333], ["O", 0.4077, 0.7736, 0.5562], ["Zr", 0.0716, 0.1104, 0.5376], ["O", 0.5502, 0.7504, 0.3177], ["O", 0.2635, 0.2817, 0.2425], ["Zr", 0.7949, 0.0447, 0.1814], ["O", 0.9971, 0.1012, 0.7101]]}, "structure_after_r2scan": {"lattice_angstrom": [[12.113, -0.066, 0.148], [-0.066, 12.507, -0.098], [0.148, -0.098, 11.708]], "sites_fractional": [["Sr", 0.6369, 0.2099, 0.4748], ["O", 0.1747, 0.0363, 0.0676], ["O", 0.9699, 0.5515, 0.8654], ["Zr", 0.7649, 0.2688, 0.9585], ["Sr", 0.5466, 0.5538, 0.7114], ["Sr", 0.1972, 0.8723, 0.4609], ["Sr", 0.3327, 0.5883, 0.4872], ["Sr", 0.0485, 0.8849, 0.713], ["O", 0.9552, 0.4743, 0.6046], ["O", 0.7883, 0.1306, 0.5899], ["O", 0.1792, 0.7147, 0.5707], ["Sr", 0.8223, 0.6488, 0.6234], ["O", 0.0137, 0.1924, 0.4128], ["Zr", 0.3062, 0.7578, 0.6932], ["O", 0.102, 0.6515, 0.0523], ["Sr", 0.5513, 0.235, 0.1895], ["Sr", 0.3755, 0.72, 0.2257], ["O", 0.0483, 0.1915, 0.9628], ["Sr", 0.1799, 0.8451, 0.097], ["Zr", 0.5925, 0.7367, 0.4855], ["O", 0.6266, 0.3473, 0.9795], ["O", 0.3251, 0.5839, 0.7089], ["Zr", 0.0174, 0.0384, 0.0069], ["O", 0.4085, 0.7835, 0.8242], ["Zr", 0.0972, 0.2212, 0.7927], ["Sr", 0.3028, 0.3684, 0.6977], ["Zr", 0.0136, 0.7035, 0.9173], ["O", 0.8564, 0.39, 0.0113], ["Sr", 0.0628, 0.3787, 0.4374], ["Sr", 0.1297, 0.1168, 0.2641], ["Sr", 0.2738, 0.2107, 0.0282], ["O", 0.9629, 0.0326, 0.172], ["Zr", 0.9098, 0.4271, 0.7591], ["O", 0.2701, 0.5571, 0.2891], ["Sr", 0.2749, 0.5855, 0.9208], ["Sr", 0.7436, 0.7438, 0.225], ["O", 0.0939, 0.3814, 0.7962], ["Sr", 0.8237, 0.3979, 0.2236], ["O", 0.4748, 0.0331, 0.7947], ["O", 0.1527, 0.7145, 0.8173], ["Sr", 0.7724, 0.5649, 0.969], ["O", 0.7615, 0.7346, 0.4363], ["O", 0.7426, 0.0595, 0.3387], ["O", 0.0156, 0.9528, 0.52], ["O", 0.643, 0.7094, 0.6503], ["Zr", 0.5025, 0.4652, 0.9983], ["Sr", 0.1234, 0.5623, 0.672], ["O", 0.6632, 0.8528, 0.8998], ["O", 0.8127, 0.9475, 0.7335], ["O", 0.6643, 0.3421, 0.3315], ["Zr", 0.297, 0.4281, 0.1934], ["Zr", 0.8288, 0.1088, 0.7418], ["Sr", 0.6, 0.028, 0.9744], ["O", 0.5862, 0.5774, 0.919], ["O", 0.4878, 0.1412, 0.3579], ["Sr", 0.8044, 0.9454, 0.5008], ["Sr", 0.5538, 0.9634, 0.3234], ["O", 0.4441, 0.2502, 0.6184], ["O", 0.2325, 0.4287, 0.5205], ["O", 0.2406, 0.4149, 0.0397], ["O", 0.2536, 0.1832, 0.8254], ["O", 0.4073, 0.5879, 0.0697], ["O", 0.8632, 0.7467, 0.0097], ["O", 0.5328, 0.578, 0.4911], ["O", 0.2116, 0.0716, 0.4524], ["O", 0.8821, 0.2688, 0.8033], ["Sr", 0.3358, 0.2417, 0.4374], ["O", 0.4572, 0.1528, 0.023], ["Sr", 0.5055, 0.2258, 0.8253], ["Sr", 0.5719, 0.8826, 0.7133], ["O", 0.6868, 0.9369, 0.1488], ["Sr", 0.0869, 0.6279, 0.2616], ["O", 0.1934, 0.7913, 0.2822], ["Sr", 0.5169, 0.7469, 0.9842], ["O", 0.0175, 0.4494, 0.2449], ["O", 0.0344, 0.8886, 0.9338], ["O", 0.4594, 0.4027, 0.1712], ["Sr", 0.329, 0.9601, 0.9042], ["O", 0.8481, 0.0178, 0.967], ["O", 0.765, 0.4914, 0.7569], ["Sr", 0.3397, 0.0819, 0.6531], ["O", 0.3737, 0.8508, 0.0746], ["O", 0.7434, 0.1853, 0.1062], ["O", 0.9083, 0.7558, 0.7825], ["O", 0.4242, 0.4161, 0.8645], ["Zr", 0.8224, 0.8653, 0.8926], ["O", 0.7272, 0.5607, 0.1746], ["O", 0.2469, 0.9135, 0.7002], ["Sr", 0.0467, 0.4302, 0.0253], ["O", 0.6964, 0.1572, 0.8458], ["O", 0.6064, 0.9025, 0.5062], ["Sr", 0.5815, 0.5085, 0.306], ["O", 0.1582, 0.2205, 0.6232], ["O", 0.4152, 0.7717, 0.5613], ["Zr", 0.0668, 0.1076, 0.5362], ["O", 0.5551, 0.7475, 0.3084], ["O", 0.2479, 0.2843, 0.2511], ["Zr", 0.7949, 0.0499, 0.182], ["O", 0.0052, 0.0922, 0.723]]}, "run_times": ["r²SCAN and HSE06 on the channel in our DFT code, 2 runs (3 to 12 atoms): 22 to 28 s each on 16 vCPUs (AMD EPYC, Intel Xeon).", "melt, quench and vibrations of the glass with PET-MAD, 6 runs (99 atoms): 1,698 to 3,676 s each on 4 vCPUs (AMD EPYC).", "r²SCAN relaxation of the glass in our DFT code, 6 runs (99 atoms): 137 to 946 s each on 16 vCPUs (AMD EPYC, Intel Xeon).", "levels of the glass in our DFT code, once with HSE06 and twice with dielectric-dependent PBE0, 6 runs (99 atoms): 280 to 644 s each on 16 vCPUs (AMD EPYC, Intel Xeon).", "melt and quench of the film with PET-MAD, 16 runs (120 atoms): 625 to 4,192 s each on 4 vCPUs (AMD EPYC, Intel Xeon).", "relaxation of the sheet on the film with PET-MAD and D3, 16 runs (156 atoms): 292 to 916 s each on 4 vCPUs (AMD EPYC).", "r²SCAN+rVV10 relaxation of the stack in our DFT code, 15 runs (156 atoms): 89 to 146 s each on 16 vCPUs (AMD EPYC, Intel Xeon).", "r²SCAN+rVV10 relaxation of the stack in our DFT code, with no result as it stopped with an error, 2 runs: 159 to 172 s each on 16 vCPUs (AMD EPYC)."]}